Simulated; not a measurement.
{"formula": "GaAl7N8", "space_group": "Cm", "property": "a dopant's or impurity's charge states, levels and formation energy", "of": {"defect": "Se on N's site", "site": ["N", "4b", 0.1471, 0.2548, 0.1709]}, "series": ["Guests on N's site in GaAl7N8 (Cm)", "Se on N's site in different crystals"], "results": {"r²SCAN": {"method": {"name": "r²SCAN supercell at one k-point, searched from several starting structures in PBEsol, corrected for its size, and set against HSE06's band edges, with the energies of the states that are stable or nearly so from a larger supercell of 128 atoms", "program": "VASP 6.6.1 for the supercells and the alignment of the band edges, and our DFT code for the host's permittivities, gap in HSE06 and competing phases, with our own scripts for the search, the relaxations and the size correction", "known_error": "As it's run here, 16 levels of single donors were 0.12 eV from measured ones on average, or 39% of their mean depth. It gave no value for 4 more, which may be the harder ones. The tests of the method as it's run here weren't blind: the calculation, and our rules for which values count, were refined after results on those cases had been seen, though nothing was fitted to them. With earlier builds and no larger supercell, a blind test missed our pass mark on 20 donors, whose depths were 0.15 eV from measured ones on average (75% of the mean depth). Formation energies were checked only for 8 interstitial 3d metals in Si, and were 0.43 eV (16%) from measured ones on average, and mostly too low.", "formation_energies": "They are VASP's, all lowered by 0.15 eV, which is our DFT code's difference from it on single points at a charge of +1, each with its own elements. That is because VASP's PAW files here are lighter."}, "values": {"host_band_gap_in_HSE06_eV": 5.23, "stable_charges": [1, 0], "further_charges_may_be_stable": true, "transition_levels": [{"charges": "+1/0", "above_valence_band_eV": null, "below_conduction_band_eV": null}], "formation_energy_with_fermi_level_at_valence_band_top_eV": {"+1": 1.12, "0": null, "-1": 11.32}, "formation_energy_with_fermi_level_in_mid_gap_eV": 3.74, "growth_for_these_energies": {"favours_the_defect": "most", "chemical_potentials_from_elements_at_0_K_eV": {"Se": -1.11, "N": -1.03}, "in_equilibrium_with": ["solid GaN from the Materials Project", "solid GaSe from the Materials Project"]}, "unpaired_electrons": {"+1": 0, "0": 1}}, "bader_charges": {"method": "Bader's partition of r²SCAN's density in our DFT code, on VASP's structures and spins, in units of e. They are usually much smaller than formal charges.", "by_the_cell's_charge": {"+1": {"guest": -1.48, "atom_that_it_replaces": -2.29, "nearest_neighbours": [{"element": "Ga", "count": 1, "mean_charge": 1.55, "in_the_perfect_crystal": 1.65}, {"element": "Al", "count": 3, "mean_charge": 2.48, "in_the_perfect_crystal": 2.5}]}}}, "second_code": {"method": "Our DFT code repeated the stable states in r²SCAN as single points on VASP's structures and spins, with its own PAW files and its own energies of the elements. It then searched each for a lower electronic state, with the spin free and the atoms held. The structures, the band edges, any change in a larger supercell and any hydrogen-like estimate are taken from the first calculation, so those aren't checked. For a localised carrier only the closed shell at its structure was repeated, since its energy is taken from that.", "formation_energy_from_the_elements_in_mid_gap": {"VASP_eV": 3.81, "dft_eV": 3.65, "difference_as_percent": -3.9}, "search_by_charge": {"+1": "It found no state more than 0.05 eV lower."}}}, "HSE06": {"method": {"name": "HSE06 supercell at one k-point, with the atoms relaxed from where r²SCAN left them after a search in PBEsol, and corrected for its size, with r²SCAN's changes of energy in a larger supercell of 128 atoms", "program": "Our DFT code, after the semilocal runs in VASP 6.6.1, with our own scripts for the search, the relaxations and the size correction", "known_error": "As it's run here, 19 levels of single donors were 0.10 eV from measured ones on average, or 32% of their mean depth. It gave no value for 1 more, which may be the harder ones. The tests of the method as it's run here weren't blind: the calculation, and our rules for which values count, were refined after results on those cases had been seen, though nothing was fitted to them. With an earlier build of VASP, no larger supercell and the atoms held, a blind test missed our pass mark on 20 donors, whose depths were 0.13 eV from measured ones on average (59% of the mean depth)."}, "values": {"host_band_gap_eV": 5.23, "stable_charges": [1, 0, -1], "further_charges_may_be_stable": true, "transition_levels": [{"charges": "+1/0", "above_valence_band_eV": 4.92, "below_conduction_band_eV": 0.31}, {"charges": "0/-1", "above_valence_band_eV": 5.19, "below_conduction_band_eV": 0.04}]}}, "DD-RSH-CAM": {"method": {"name": "DD-RSH-CAM supercell at one k-point, with the atoms relaxed from where r²SCAN left them after a search in PBEsol, and corrected for its size, with r²SCAN's changes of energy in a larger supercell of 128 atoms", "program": "Our DFT code, after the semilocal runs in VASP 6.6.1, with our own scripts for the search, the relaxations and the size correction", "known_error": "As it's run here, 20 levels of single donors were 0.15 eV from measured ones on average, or 50% of their mean depth, and mostly too deep. The tests of the method as it's run here weren't blind: the calculation, and our rules for which values count, were refined after results on those cases had been seen, though nothing was fitted to them. With an earlier build of VASP, no larger supercell and the atoms held, a blind test missed our pass mark on 17 donors, whose depths were 0.19 eV from measured ones on average (79% of the mean depth)."}, "values": {"host_band_gap_eV": 5.99, "stable_charges": [1, 0, -1], "further_charges_may_be_stable": true, "transition_levels": [{"charges": "+1/0", "above_valence_band_eV": 5.52, "below_conduction_band_eV": 0.47}, {"charges": "0/-1", "above_valence_band_eV": 5.87, "below_conduction_band_eV": 0.12}], "capture_of_a_carrier": {"charge_before": 0, "captures": "hole", "zero_phonon_line_eV": 5.52, "relaxation_energy_eV": 1.24, "mean_phonon_energy_meV": 73, "huang_rhys_factor": 17.1, "classical_barrier_to_nonradiative_capture_eV": 3.68, "emission_peak_if_radiative_eV": 4.27, "emission_width_at_300_K_eV": 0.75}}}}, "formation_energy_from_the_elements_in_mid_gap": {"about": "The guest comes from its element at 0 K, and any atom that it replaces returns to its own, so no compound limits their chemical potentials. The Fermi level is in the middle of HSE06's gap, and each method has its own lowest charge there. The elements have r²SCAN's structures and magnetic orders in each method, but for weak moments and moves worth under 0.05 eV, and any change that r²SCAN found in a larger supercell is added in each. Unless it's noted otherwise, the r²SCAN and rev-vdW-DF2 values are VASP's, shifted by our DFT code's difference from it on single points in r²SCAN. The HSE06 value comes from the same code and supercells as its levels, with no dispersion forces. The rev-vdW-DF2 value comes from single points in VASP on r²SCAN's structures and spins, at each charge within 0.5 eV of the lowest in r²SCAN. HSE06's and rev-vdW-DF2's formation energies haven't been checked against measurements.", "r²SCAN": {"program": "VASP, shifted towards our DFT code", "charge": 1, "energy_eV": 3.65}, "HSE06": {"program": "our DFT code", "charge": 1, "energy_eV": 3.45, "by_charge_with_fermi_level_at_valence_band_top_eV": {"+1": 0.84, "0": 5.75, "−1": 10.94}}, "rev-vdW-DF2": {"program": "VASP, shifted towards our DFT code", "charge": 1, "energy_eV": 3.84}, "agreement": {"on_the_sign": "they agree", "spread_eV": 0.39, "spread_as_percent_of_the_mean_size": 11}}, "explaining_quantities": {"about": "These are for the first supercell, and the charges that came out stable, except those whose energy is only an estimate. Each functional relaxes from the last one's structure, and stops once it's predicted to gain under 8 meV more (16 in r²SCAN, after its first step), so distances may be a few hundredths of an Å off its own minimum, or still the last one's. One k-point can split bonds that should be equal, by as much as 6% for a soft centre in a narrow gap, and so a splitting of that size doesn't show a real distortion. A guest's move off its site may be false too. Orbitals are Kohn–Sham ones at the supercell's one k-point, which misses the band edges, and count from that functional's own valence-band top with no correction for the cell's charge, so they aren't transition levels. The nearest atoms needn't all be bonded.", "host_band_edges_on_r²SCAN's_structure_with_the_mean_potentials_aligned": {"r²SCAN": {"valence_band_top_eV": 0.0, "conduction_band_bottom_eV": 4.48}, "HSE06": {"valence_band_top_eV": -0.63, "conduction_band_bottom_eV": 4.59}}, "host_static_permittivity_in_r²SCAN_principal_values": [8.0, 8.0, 9.3], "r²SCAN": {"moments_and_shares": "within VASP's atomic spheres", "nearest_atoms_of_the_replaced_atom_Å": {"Al": [1.88, 1.88, 1.89], "Ga": [1.94]}, "by_charge": {"+1": {"nearest_atoms_Å": {"Al": [2.26, 2.26, 2.33], "Ga": [2.27]}, "guest_off_its_site_Å": 0.07, "largest_move_of_a_host_atom_Å": 0.5, "the_cell's_moment_μB": 0, "highest_filled_orbital": {"eV": -0.1, "percent_on_the_guest": 14}, "lowest_empty_orbital": {"eV": 5.27, "percent_on_the_guest": 1}}, "0": {"is_settled": false, "nearest_atoms_Å": {"Al": [2.28, 2.28, 2.33], "Ga": [2.39]}, "guest_off_its_site_Å": 0.19, "largest_move_of_a_host_atom_Å": 0.63, "percent_of_the_trapped_carrier_on_the_guest": 0}}}, "HSE06": {"moments_and_shares": "Hirshfeld's and Voronoi's, in our DFT code", "nearest_atoms_of_the_replaced_atom_Å": {"Al": [1.88, 1.88, 1.9], "Ga": [1.93]}, "by_charge": {"+1": {"nearest_atoms_Å": {"Al": [2.27, 2.27, 2.33], "Ga": [2.28]}, "guest_off_its_site_Å": 0.07, "largest_move_of_a_host_atom_Å": 0.5, "the_cell's_moment_μB": 0, "highest_filled_orbital": {"eV": -0.08, "percent_on_the_guest": 16}, "lowest_empty_orbital": {"eV": 6.03, "percent_on_the_guest": 0}}, "0": {"nearest_atoms_Å": {"Al": [2.28, 2.29, 2.33], "Ga": [2.39]}, "guest_off_its_site_Å": 0.16, "largest_move_of_a_host_atom_Å": 0.61, "the_cell's_moment_μB": 1, "moment_on_the_guest_μB": 0.0, "highest_filled_orbital": {"eV": 4.01, "percent_on_the_guest": 0}, "lowest_empty_orbital": {"eV": 5.84, "percent_on_the_guest": 0}}, "-1": {"nearest_atoms_Å": {"Al": [2.28, 2.28, 2.46], "Ga": [2.37]}, "guest_off_its_site_Å": 0.23, "largest_move_of_a_host_atom_Å": 0.73, "the_cell's_moment_μB": 0, "highest_filled_orbital": {"eV": 3.25, "percent_on_the_guest": 1}, "lowest_empty_orbital": {"eV": 6.1, "percent_on_the_guest": 3}}}}, "DD-RSH-CAM": {"moments_and_shares": "Hirshfeld's and Voronoi's, in our DFT code", "nearest_atoms_of_the_replaced_atom_Å": {"Al": [1.88, 1.88, 1.89], "Ga": [1.93]}, "by_charge": {"+1": {"nearest_atoms_Å": {"Al": [2.27, 2.27, 2.33], "Ga": [2.28]}, "guest_off_its_site_Å": 0.07, "largest_move_of_a_host_atom_Å": 0.5, "the_cell's_moment_μB": 0, "highest_filled_orbital": {"eV": -0.07, "percent_on_the_guest": 18}, "lowest_empty_orbital": {"eV": 6.88, "percent_on_the_guest": 1}}, "0": {"nearest_atoms_Å": {"Al": [2.28, 2.28, 2.34], "Ga": [2.39]}, "guest_off_its_site_Å": 0.16, "largest_move_of_a_host_atom_Å": 0.6, "the_cell's_moment_μB": 1, "moment_on_the_guest_μB": 0.0, "highest_filled_orbital": {"eV": 4.15, "percent_on_the_guest": 0}, "lowest_empty_orbital": {"eV": 6.76, "percent_on_the_guest": 0}}, "-1": {"nearest_atoms_Å": {"Al": [2.28, 2.29, 2.46], "Ga": [2.37]}, "guest_off_its_site_Å": 0.22, "largest_move_of_a_host_atom_Å": 0.73, "the_cell's_moment_μB": 0, "highest_filled_orbital": {"eV": 3.5, "percent_on_the_guest": 1}, "lowest_empty_orbital": {"eV": 6.97, "percent_on_the_guest": 2}}}}}, "structure": {"host": {"relaxed_in": "r²SCAN", "relaxed_by": "our DFT code", "cell": {"a": 10.019, "b": 6.231, "c": 7.364, "beta": 132.87}, "sites": [["Ga", "2a", 0, 0, 0], ["Al", "2a", 0.0854, 0, 0.6667], ["Al", "2a", 0.5012, 0, 0.0005], ["Al", "2a", 0.5827, 0, 0.666], ["Al", "4b", 0.2511, 0.2502, 0.5008], ["Al", "4b", 0.3348, 0.2494, 0.1681], ["N", "2a", 0.3109, 0, 0.0007], ["N", "2a", 0.3929, 0, 0.6667], ["N", "2a", 0.8052, 0, 1], ["N", "2a", 0.8928, 0, 0.6602], ["N", "4b", 0.0613, 0.2506, 0.5008], ["N", "4b", 0.1471, 0.2548, 0.1709]], "starting_structure": "an ordered model of a disordered alloy, made by putting other elements into a structure from the Materials Project or the Crystallography Open Database and relaxing it with the learned potential PET-OMat"}, "defect_in_r²SCAN": {"supercell_vectors_Å": [[-5.009, -6.231, -5.396], [5.009, -6.231, 5.396], [-5.01, -6.231, 5.398]], "the_16_nearest_atoms_from_the_guest_by_charge_Å": {"+1": [["Al", -0.79, 1.82, -1.08], ["Al", -0.8, 0.0, 2.11], ["Ga", -0.8, -1.83, -1.08], ["Al", 2.33, -0.01, -0.01], ["N", 2.46, 1.59, -0.94], ["N", 2.52, -0.01, 1.84], ["N", -0.05, 1.58, 2.71], ["N", -0.06, 3.13, 0.0], ["N", 2.53, -1.61, -0.94], ["N", -0.08, -1.59, 2.75], ["Al", -3.18, 0.0, -0.01], ["N", -0.08, 1.6, -2.77], ["N", -0.06, -3.2, 0.01], ["N", -2.64, 0.0, 1.83], ["N", -2.64, 1.59, -0.94], ["N", -0.04, -1.6, -2.81]], "0, not settled": [["Al", -0.72, 0.12, 2.16], ["Al", -0.73, 1.92, -0.98], ["Al", 2.33, 0.11, 0.07], ["Ga", -0.82, -1.94, -1.13], ["N", 0.08, -3.1, 0.18], ["N", 2.61, -1.48, -0.86], ["Al", -3.13, 0.15, 0.08], ["N", 0.1, -1.4, -2.8], ["N", 2.5, 1.71, -0.86], ["N", -2.74, -1.42, -0.84], ["N", -0.02, 1.74, -2.68], ["N", -2.56, 0.13, 1.91], ["N", -0.02, -1.45, 2.86], ["N", 2.57, 0.12, 1.92], ["N", -2.58, 1.73, -0.84], ["N", 0.01, 1.7, 2.76]]}}}, "notes": {"on all the methods": ["Charges from +1 to −1 were calculated, in a supercell of 64 atoms whose images lie 9.6 Å apart. There, at one mean-value k-point, away from Γ, VASP relaxed 73 defect structures with PBEsol, and then, with r²SCAN, the best at each charge that the defect held. A relaxation stops, often at its first step in the second functional, once it is predicted to gain under 4 meV more in the first or 8 meV in the second (16 after its first step), and that gain is counted. One that runs out of steps may have up to 50 meV left. The size correction (after Kumagai and Oba) uses a static permittivity of 8.0 to 9.3 by axis. Of the structures in PBEsol, 28 began from random distortions on the reported site, at charges of +1, 0 and −1. Where PBEsol left other forms near the best there, the lowest few were relaxed in r²SCAN too. That stage found no clearly lower state that is counted. Each of three sites of N had its own search through the charges. The numbers here are for the site N6, on which the defect costs least in r²SCAN, to within 0.05 eV, at a charge of 0. Of the six sites that N has, only three were calculated.", "The levels on the other sites are only for information, and are from r²SCAN's energies in the first supercell, counted from HSE06's valence-band top. On N5 it costs 0.07 eV more in mid-gap, and has (+1/0) not settled. On N3 it costs 0.07 eV more in mid-gap, and has (+1/0) not settled. So a lower state on another site may have been missed.", "Only the nearest neighbours are listed, so longer bonds may be left out.", "An element's sites are numbered in the order in which the structure lists them.", "Every value leaves out spin–orbit coupling, which in r²SCAN hardly changes the host's gap.", "The host was relaxed with its symmetry kept. On a coarser k-mesh that both codes took, VASP's gap with the supercell's PAW files differs from our DFT code's in HSE06 by −0.008 eV (−0.2%), and in DD-RSH-CAM by −0.045 eV (−0.7%). The conduction-band bottom is set by our DFT code's gap, so depths below it from VASP's cells would change by as much against VASP's own.", "DD-RSH-CAM's share of exact exchange comes from the electronic permittivity in r²SCAN, and wasn't made self-consistent. Fitted to the screening in the random-phase approximation on r²SCAN's bands, its inverse range is 1.44 Å⁻¹.", "The search can still miss a lower structure. In 91 settled defects of a random sample, twelve further random starting structures at each charge that they held lowered the least energy at some Fermi level by over 0.1 eV in 11, in r²SCAN's first supercell. The median of those falls was 0.4 eV (17% of the gap), and the largest 1.9 eV. Counting unstable charges too, 27 of 424 states fell by over 0.1 eV. This record's values include no such further random structures.", "To scale any error here, 0.1 eV is 1.9% of this crystal's gap in HSE06. The tests and other runs of ours that the methods' notes cite mostly used earlier builds of the programs."], "on r²SCAN": ["Aligned by the mean electrostatic potential, HSE06's valence-band top lies 0.63 eV below r²SCAN's, and its conduction-band bottom 0.11 eV above r²SCAN's, whose gap is 4.48 eV with the supercell's settings. Unless it is said below, a deep level stays put while those edges move, so its depth changes by that edge's shift.", "With r²SCAN, VASP also relaxed the states that are stable or nearly so in a larger supercell, of 128 atoms whose images lie 11.8 Å apart, and corrected them likewise. That changed their energies by −0.04 eV at +1, −0.01 eV at 0 with the electron trapped and +0.40 eV at −1. The results include those changes, while the structures and the relaxation that follows a capture are the first cell's. Any other charge takes the change of the nearest one that was repeated without a trapped carrier. Counting from the valence-band top, the first cell alone gave (+1/0) at 4.47 eV. Not all of that is settled.", "It isn't known whether the defect can turn negative.", "At a charge of +1, it has 3 Al at 2.26 to 2.33 Å and 1 Ga at 2.27 Å, where N had 3 Al at 1.89 Å and 1 Ga at 1.94 Å. At a charge of 0 the defect has the localised electron. 37% of its orbital is on one Ga, with 35% in all on three N nearby. The Ga's 3 bonds to N, of 1.91 Å, lengthen by 0.08 Å, and its bond to Se, of 2.27 Å, lengthens by 0.12 Å. The Ga moves 0.27 Å relative to those neighbours.", "At a charge of −1 it or the atoms near it can rearrange, but the best such structure that was found misses being stable by 0.47 eV where it comes nearest: it has 3 Al at 2.27 to 2.47 Å and 1 Ga at 2.38 Å, where N had 3 Al at 1.89 Å and 1 Ga at 1.94 Å, and one N atom has moved 0.7 Å away from the defect's site.", "These energies put the crystal 2 meV per atom above its competing phases of other formulas, which is within the functional's error, so it is taken as level with them, which narrows the chemical potentials' range or fixes them.", "The following capture's numbers are only for information, and aren't settled, since the energy of one of its two charges isn't. At a charge of 0 the defect can capture a hole from the valence-band top, which frees 4.50 eV. The atoms then move, by 3.0 amu^½ Å in mass-weighted distance, and give 1.38 eV to phonons, so the emission peaks at 3.12 eV. Of that relaxation, 0.24 eV is the correction for the cell's size, mostly for the ions' polarisation beyond it. The motion and its forces are only those within the cell. By the forces that set off that motion, the phonons' mean energy is 69 meV, and so the Huang–Rhys factor is 20. That makes the band 0.72 eV wide at half its height in the cold, and 0.78 eV at 300 K. The two states' parabolas cross 1.8 eV up, which is the classical barrier to capture without light. Any error in HSE06's gap passes into these energies.", "At a charge of 0 the electron is loosely trapped. In our tests such ones came out up to 1.1 eV deeper than in HSE06, so that charge's energy and levels aren't settled.", "These numbers aren't settled, and are only for information. With the Fermi level at the valence-band top, the formation energy came out at 5.62 eV at a charge of 0. A localised carrier's energy is from an orbital of the distorted cell without it, and moves with its band edge from r²SCAN to HSE06. Counted from the valence-band top, the runs put the level (+1/0) at 4.50 eV.", "N₂ is taken as no richer than at 1000 K and 1 bar, and all else is at 0 K.", "The supercell's shape and volume were held, and the strain around this Se reaches its images, so the formation energies may be too high or too low.", "HSE06 often makes so wide a gap too narrow, by a few tenths of an eV or, in the widest, by over 2 eV, so levels may lie further from one edge or both than is given, and one just inside the true gap may be missed. The edges' error also passes into the formation energies of charged states, and of those with a shallow or localised carrier.", "The chemical potentials rest on energies at 0 K in r²SCAN, by our DFT code, of the elements, the host and any competing phases, each relaxed within its symmetry and searched for lower magnetic states in small cells. Those phases were picked from lists of known and predicted crystals by earlier calculations and learned potentials' estimates, so one may have been missed. Unmeasured cells that seem to be only the host with a little of the guest weren't counted.", "The formation energy depends only on the difference between the two chemical potentials, and other pairs may give the same."], "on HSE06": ["Our DFT code then relaxed the perfect cell and four of the defect's structures in HSE06, on the same lattice. The perfect cell's atoms moved by up to 0.01 Å, which gained 0.01 eV, and the defect's structures were given the same moves beforehand. The valence-band top and the gap of 5.23 eV are HSE06's by our DFT code for the crystal's own cell, whose atoms were relaxed likewise, but on a k-mesh and with its symmetry kept. That hardly changed the gap.", "At each structure's end our DFT code searched for a lower electronic state, with the net spin free. The atoms were held in that search, so it can miss a state that is lower only once they have moved. For the states that count it found none more than 0.03 eV lower.", "With r²SCAN, VASP also relaxed the states that are stable or nearly so in a larger supercell, of 128 atoms whose images lie 11.8 Å apart, and corrected them likewise. That changed their energies by −0.04 eV at +1, −0.01 eV at 0 and +0.40 eV at −1. HSE06 wasn't run in that cell, and its energies at those charges are given the same changes. Any other charge takes the change of the nearest one that was repeated without a trapped carrier. Where its own electron is spread and not trapped, that state takes the change of the one without it.", "Counting from the valence-band top, the study from r²SCAN's energies, in the same gap, has (+1/0) at 4.50 eV. That study's energy at a charge of 0 isn't plain r²SCAN's, whose self-interaction tends to spread a carrier. The trapped electron's energy is taken from its orbital, as calculated in the same structure without that carrier. Not all of that study's levels are settled.", "At a charge of +1, it has 3 Al at 2.27 to 2.33 Å and 1 Ga at 2.28 Å, where N had 3 Al at 1.89 Å and 1 Ga at 1.93 Å. At a charge of 0, with one unpaired electron, it has 3 Al at 2.28 to 2.33 Å and 1 Ga at 2.39 Å, where N had 3 Al at 1.89 Å and 1 Ga at 1.93 Å. At a charge of −1, it has 3 Al at 2.28 to 2.46 Å and 1 Ga at 2.37 Å, where N had 3 Al at 1.89 Å and 1 Ga at 1.93 Å, and one N atom has moved 0.7 Å away from the defect's site.", "The defect's own relaxation in HSE06 gained 0.02 eV at +1, 0.01 eV at 0 and 0.02 eV at −1. With self-interaction taken out, the study in r²SCAN traps an electron 0.73 eV from the conduction-band bottom, at a charge of 0. Methods can differ by half an eV or more on such a carrier, even on one structure.", "Of that relaxation, 0.18 eV is the correction for the cell's size, mostly for the ions' polarisation beyond it. The motion and its forces are only those within the cell. By the forces that set off that motion, the phonons' mean energy is 71 meV, and so the Huang–Rhys factor is 16. That makes the band 0.67 eV wide at half its height in the cold, and 0.72 eV at 300 K. The two states' parabolas cross 3.1 eV up, which is the classical barrier to capture without light. Any error in HSE06's gap passes into these energies. Stiff modes rule the phonons' mean energy, so the Huang–Rhys factor is a lower bound. This hybrid's light, as it's calculated here, wasn't checked against measurement.", "No starting structure put a second electron into the first one's distortion, so a state with two may lie lower than any here, which would deepen its level or add one.", "The level (0/−1) lies so near the conduction-band bottom that the charge −1 may not be stable. HSE06 often makes so wide a gap too narrow, by a few tenths of an eV or, in the widest, by over 2 eV, so levels may lie further from one edge or both than is given, and one just inside the true gap may be missed."], "on DD-RSH-CAM": ["Our DFT code then relaxed the perfect cell and four of the defect's structures in DD-RSH-CAM, on the same lattice. The perfect cell's atoms moved by up to 0.01 Å, which gained 0.00 eV, and the defect's structures were given the same moves beforehand. The valence-band top and the gap of 5.99 eV are DD-RSH-CAM's by our DFT code for the crystal's own cell, whose atoms were relaxed likewise, but on a k-mesh and with its symmetry kept. That hardly changed the gap. DD-RSH-CAM's share of exact exchange falls from 100% at short range to 23% at long range, which is the inverse of the crystal's electronic permittivity, and is half way between at 0.3 Å.", "At each structure's end our DFT code searched for a lower electronic state, with the net spin free. The atoms were held in that search, so it can miss a state that is lower only once they have moved. For the states that count it found none more than 0.03 eV lower.", "With r²SCAN, VASP also relaxed the states that are stable or nearly so in a larger supercell, of 128 atoms whose images lie 11.8 Å apart, and corrected them likewise. That changed their energies by −0.04 eV at +1, −0.01 eV at 0 and +0.40 eV at −1. DD-RSH-CAM wasn't run in that cell, and its energies at those charges are given the same changes. Any other charge takes the change of the nearest one that was repeated without a trapped carrier. Where its own electron is spread and not trapped, that state takes the change of the one without it.", "As the Fermi level rises through the gap, the defect's charge goes from +1 to 0, then −1. (+1/0) lies 5.52 eV above the valence-band top and 0.47 eV below the conduction-band bottom. (0/−1) lies 5.87 eV above the valence-band top and 0.12 eV below the conduction-band bottom.", "Counting from the valence-band top, the study from r²SCAN's energies, in HSE06's gap of 5.2 eV, has (+1/0) at 4.50 eV. That puts (+1/0) 0.73 eV below HSE06's conduction-band bottom. That study's energy at a charge of 0 isn't plain r²SCAN's, whose self-interaction tends to spread a carrier. The trapped electron's energy is taken from its orbital, as calculated in the same structure without that carrier. Not all of that study's levels are settled.", "At a charge of +1, it has 3 Al at 2.27 to 2.33 Å and 1 Ga at 2.28 Å, where N had 3 Al at 1.89 Å and 1 Ga at 1.93 Å. At a charge of 0, with one unpaired electron, it has 3 Al at 2.28 to 2.34 Å and 1 Ga at 2.39 Å, where N had 3 Al at 1.89 Å and 1 Ga at 1.93 Å. At a charge of −1, it has 3 Al at 2.28 to 2.46 Å and 1 Ga at 2.37 Å, where N had 3 Al at 1.89 Å and 1 Ga at 1.93 Å, and one N atom has moved 0.7 Å away from the defect's site.", "The defect's own relaxation in DD-RSH-CAM gained 0.02 eV at +1, 0.02 eV at 0 and 0.04 eV at −1. With self-interaction taken out, the study in r²SCAN traps an electron 0.73 eV from the conduction-band bottom, at a charge of 0. Methods can differ by half an eV or more on such a carrier, even on one structure.", "At a charge of 0 the defect can capture a hole from the valence-band top, which frees 5.52 eV. The atoms then move, by 2.6 amu^½ Å in mass-weighted distance, and give 1.24 eV to phonons, so the emission peaks at 4.27 eV. Of that relaxation, 0.20 eV is the correction for the cell's size, mostly for the ions' polarisation beyond it. The motion and its forces are only those within the cell. By the forces that set off that motion, the phonons' mean energy is 73 meV, and so the Huang–Rhys factor is 17. That makes the band 0.71 eV wide at half its height in the cold, and 0.75 eV at 300 K. The two states' parabolas cross 3.7 eV up, which is the classical barrier to capture without light. Any error in DD-RSH-CAM's gap passes into these energies. Stiff modes rule the phonons' mean energy, so the Huang–Rhys factor is a lower bound. This hybrid's light, as it's calculated here, wasn't checked against measurement.", "No starting structure put a second electron into the first one's distortion, so a state with two may lie lower than any here, which would deepen its level or add one."]}, "run_times": ["HSE06 single point, with a search for lower states, in our DFT code, 2 runs (64 atoms): 99 to 161 s each on 8 vCPUs (AMD EPYC, Intel Xeon).", "HSE06 relaxation, with a search for lower states, in our DFT code, 5 runs (64 atoms): 53 to 435 s each on 8 vCPUs (AMD EPYC, Intel Xeon).", "HSE06 band edges of the host in our DFT code (16 atoms): 16 s on 16 vCPUs (AMD EPYC).", "HSE06 relaxation of the host's own cell in our DFT code (16 atoms): 155 s on 8 vCPUs (Intel Xeon).", "HSE06 band edges of the host in our DFT code (16 atoms): 84 s on 8 vCPUs (Intel Xeon).", "DD-RSH-CAM single point, with a search for lower states, in our DFT code, 2 runs (64 atoms): 106 to 124 s each on 8 vCPUs (AMD EPYC, Intel Xeon).", "DD-RSH-CAM relaxation, with a search for lower states, in our DFT code, 5 runs (64 atoms): 70 to 1,089 s each on 8 vCPUs (AMD EPYC, Intel Xeon).", "DD-RSH-CAM band edges of the host in our DFT code (16 atoms): 28 s on 16 vCPUs (AMD EPYC).", "DD-RSH-CAM relaxation of the host's own cell in our DFT code (16 atoms): 94 s on 8 vCPUs (AMD EPYC).", "DD-RSH-CAM band edges of the host in our DFT code (16 atoms): 79 s on 8 vCPUs (AMD EPYC).", "HSE06 single point of a reference in our DFT code, 2 runs (2 to 3 atoms): 8 to 26 s each on 8 vCPUs (AMD EPYC).", "r²SCAN single point, with a search for lower states, in our DFT code, 3 runs (64 atoms): 20 to 27 s each on 8 vCPUs (AMD EPYC).", "r²SCAN single point of a reference in our DFT code, 2 runs (2 to 3 atoms): 3 to 4 s each on 8 vCPUs (AMD EPYC)."]}